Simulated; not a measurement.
{"title": "The residual resistivity of TiSi2 (C54) with Mg on sites of Ti, 2.9 for each 100 of all its sites, which is 9% of its Ti sites", "composition, at.%": {"Ti": 30.5, "Si": 66.7, "Mg": 2.9}, "the perfect crystal": "TiSi2 (C54), Fddd (70)", "series": ["The residual resistivity of TiSi2 (C54) with Mg on sites of Ti", "The residual resistivity of TiSi2 (C54) with defects, about 3 for each 100 of all the crystal's sites", "The residual resistivity of silicides with Mg on sites of the other element, about 3 for each 100 of all the crystal's sites"], "method": "The Kubo–Greenwood formula, summed by our own script on the levels and velocities of plane-wave PAW DFT in VASP 6.6.1, in r²SCAN, PBEsol and LDA, all on structures that PBEsol relaxed at 400 eV on 2×2×2 k-points. Each method has one self-consistent run on each cell, on 8 other inequivalent k-points, at 400 eV, with a Gaussian smearing of 0.1 eV and the PBE PAW datasets Mg, Si and Ti_pv. The runs have no spin, and no moments were tried. A periodic cell conducts perfectly by itself, so each one's conductivity, as a mean over directions, was summed with an added scattering rate η of 0.1 to 0.5 eV (a Lorentzian's half width), and fitted to 1/(ρ + aη) + cη. The result is the cells' mean ρ, and the extrapolation is our own. The atoms are at rest, so it leaves out phonons, as well as grain boundaries, surfaces, spin–orbit coupling and localisation beyond the cell.", "structures found by": "Three supercells of different shapes each had 70 Ti and 140 Si sites. In each, 6 random Ti atoms were replaced by Mg. Each cell was shaken and relaxed on the learned potential PET-MAD, and PBEsol then relaxed its atoms and its cell. The disorder is frozen in, and wasn't annealed. We didn't calculate whether the crystal would hold so much, or would hold it in this form, so a real film may instead have other defects, clusters or a second phase.", "our tests": "We compared about 680 of our results with about 3 defects for each 100 sites, in PBEsol, with the dilute limit by another method and program, which they needn't match exactly. In hosts with ample carriers, about 530 defects with no spin gave a median of 0.99 times that limit, with four fifths between 0.78 and 1.22 times, and all between 0.3 and 2.5. Another 70 weak scatterers, whose limit is under 5 µΩ·cm, gave 0.8 to 2.3 times, and 34 that were run with spin 0.2 to 1.9. In semimetals and other hosts with few carriers, 46 gave 0.1 to 3.3 times. That leaves out the cases that we call unresolved and ten whose guests lay in another place, and no larger amount was compared. The functionals share these errors, so their spread is no bound on them.", "lab check": "This method narrowly passed its lab check on crystals. r²SCAN (or PBEsol, for three with moments) was off by a factor of 1.32 on average, where our limit for passing is 1.35, against the measured residual resistivities of 21 crystals with 2 to 26% of vacancies or solutes. It gave 0.6 to 1.3 times the measured value, but 3.5 times for one nitride whose perfect crystal is unstable. It put in the right order all ten pairs that differ only in amount, and whose measured values differ by over 20%. None had interstitials or exchanged atoms, and none was of NiAl, TiN, Ru, Mo, Rh or Ir.", "results": {"r²SCAN": {"the residual resistivity, in µΩ·cm": 72.5, "the same from each cell alone, µΩ·cm": [61.1, 79.4, 77.1], "the same from η of 0.2 to 0.6 eV, µΩ·cm": 75.4, "the same for the perfect crystal, which should give zero, µΩ·cm": 1.1, "states at the Fermi level, per eV and atom": 0.34, "the perfect crystal's states there": 0.36}, "PBEsol": {"the residual resistivity, in µΩ·cm": 74.4, "the same from each cell alone, µΩ·cm": [62.7, 81.7, 78.8], "the same from η of 0.2 to 0.6 eV, µΩ·cm": 77.4, "the same for the perfect crystal, which should give zero, µΩ·cm": 1.4, "states at the Fermi level, per eV and atom": 0.37, "the perfect crystal's states there": 0.39}, "LDA": {"the residual resistivity, in µΩ·cm": 75.5, "the same from each cell alone, µΩ·cm": [63.8, 82.6, 80.0], "the same from η of 0.2 to 0.6 eV, µΩ·cm": 78.4, "the same for the perfect crystal, which should give zero, µΩ·cm": 1.4, "states at the Fermi level, per eV and atom": 0.38, "the perfect crystal's states there": 0.4}}, "the methods' range, as % of their mean": 4, "the resistivity over the number of defects for each 100 of all the sites, µΩ·cm": {"r²SCAN": 25, "PBEsol": 26, "LDA": 26}, "each element's rough share of the states at the Fermi level within the atoms' spheres, in r²SCAN, %": {"Ti": 78, "Si": 21, "Mg": 0}, "the relaxed cells, in PBEsol": {"density, g/cm³": 4.05, "the perfect crystal's density, g/cm³": 4.18, "swelling over the perfect crystal with as many sites, % by volume (unsure by 0.5 points or more)": 1.3, "the largest principal strain of any cell against the perfect crystal, at equal volumes, % (unsure by up to 2 points)": 0.3, "rms move of the atoms from their sites, Å": 0.05, "shortest and typical distance from an atom of the first element to the nearest of the second, Å": {"Mg–Mg": [3.18, 4.52], "Mg–Ti": [3.13, 3.17], "Mg–Si": [2.59, 2.61], "Ti–Ti": [3.13, 3.18], "Ti–Si": [2.47, 2.54], "Si–Si": [2.44, 2.51]}}, "the first cell": {"vectors, Å": [[-4.763, -12.308, 4.282], [4.766, 4.104, 12.855], [-11.911, 8.207, 4.283]], "atoms, Å": [["Mg", -1.2, -6.15, 10.73], ["Mg", -3.55, -2.04, 2.11], ["Mg", -5.97, -2.03, 6.46], ["Mg", -9.5, 0.0, 12.82], ["Mg", -10.71, -2.05, 6.39], ["Mg", -14.31, -4.1, 8.59], ["Si", -15.5, -3.34, 10.79], ["Si", -3.58, -8.91, 6.43], ["Si", -14.29, -2.78, 12.88], ["Si", -2.38, -5.42, 8.5], ["Si", -3.51, -3.44, 6.46], ["Si", -3.51, -0.67, 6.43], ["Si", -2.38, -2.76, 8.6], ["Si", -2.39, 2.77, 8.55], ["Si", -1.19, 0.72, 6.44], ["Si", -1.2, 3.39, 6.43], ["Si", 0.0, 1.34, 8.56], ["Si", -4.76, -5.46, 12.87], ["Si", -3.64, -7.55, 10.69], ["Si", -3.64, -4.76, 10.74], ["Si", -2.41, -6.9, 12.93], ["Si", -2.37, -1.34, 12.86], ["Si", -1.19, -3.3, 10.71], ["Si", -1.19, -0.7, 10.71], ["Si", 0.01, -2.78, 12.84], ["Si", -0.03, 2.8, 12.78], ["Si", 1.19, 0.73, 10.68], ["Si", 1.2, 3.4, 10.7], ["Si", 2.41, 1.28, 12.77], ["Si", -2.39, -5.44, 17.16], ["Si", -1.19, -7.5, 15.01], ["Si", -1.19, -4.82, 15.02], ["Si", -4.85, -10.9, 4.29], ["Si", -4.77, -5.42, 4.27], ["Si", 1.19, -3.4, 15.0], ["Si", 1.18, -0.81, 14.98], ["Si", -2.38, -6.86, 4.27], ["Si", -2.35, -1.31, 4.34], ["Si", -13.01, 4.77, 6.44], ["Si", -1.1, -0.63, 2.14], ["Si", -11.9, 5.47, 8.58], ["Si", -4.76, -9.55, 8.58], ["Si", -5.95, 0.83, 6.42], ["Si", -5.95, 3.41, 6.42], ["Si", -4.76, 1.33, 8.55], ["Si", -9.52, -5.45, 12.86], ["Si", -3.57, 4.81, 6.43], ["Si", -8.33, -4.8, 10.72], ["Si", -2.38, 5.44, 8.57], ["Si", -7.07, -1.4, 12.86], ["Si", -5.95, -3.38, 10.74], ["Si", -5.97, -0.71, 10.72], ["Si", -4.75, -2.77, 12.87], ["Si", -4.76, 2.78, 12.82], ["Si", -3.57, 0.71, 10.71], ["Si", -3.57, 3.39, 10.7], ["Si", -2.38, 1.36, 12.81], ["Si", -2.38, 6.87, 12.85], ["Si", -1.18, 4.82, 10.7], ["Si", -5.95, -4.82, 15.0], ["Si", -0.01, 5.44, 12.87], ["Si", -4.74, -1.34, 17.15], ["Si", -3.57, -3.4, 15.0], ["Si", -3.57, -0.71, 14.99], ["Si", -2.37, -2.77, 17.14], ["Si", -7.17, -1.34, 4.21], ["Si", -1.26, 0.67, 14.94], ["Si", -1.26, 3.44, 14.99], ["Si", -4.76, -2.79, 4.29], ["Si", -4.77, 2.76, 4.28], ["Si", -3.58, 0.81, 2.14], ["Si", -8.35, -8.91, 6.43], ["Si", -2.38, 1.32, 4.29], ["Si", -7.17, -5.45, 8.56], ["Si", -5.96, -7.5, 6.43], ["Si", -5.95, -4.92, 6.43], ["Si", -4.76, -6.86, 8.56], ["Si", -4.73, -1.3, 8.64], ["Si", -8.33, 4.84, 6.42], ["Si", -8.32, 7.49, 6.5], ["Si", -7.14, 5.45, 8.57], ["Si", -11.97, -1.38, 12.89], ["Si", -10.72, -3.36, 10.75], ["Si", -10.77, -0.73, 10.66], ["Si", -9.52, -2.87, 12.87], ["Si", -9.53, 2.86, 12.82], ["Si", -8.31, 0.76, 10.62], ["Si", -8.32, 3.39, 10.7], ["Si", -7.06, 1.4, 12.85], ["Si", -7.14, 6.87, 12.86], ["Si", -5.95, 4.82, 10.7], ["Si", -5.94, 7.48, 10.73], ["Si", -4.76, 5.45, 12.85], ["Si", -9.52, -1.33, 17.14], ["Si", -8.33, -3.39, 15.0], ["Si", -8.32, -0.73, 15.05], ["Si", -7.14, -2.76, 17.15], ["Si", -7.17, 2.77, 17.05], ["Si", -5.96, 0.7, 14.98], ["Si", -5.95, 3.38, 14.96], ["Si", -4.74, 1.32, 17.04], ["Si", -9.54, 2.76, 4.27], ["Si", -3.58, 4.81, 14.98], ["Si", -3.58, 7.48, 14.99], ["Si", -7.16, 1.33, 4.28], ["Si", -11.86, -5.47, 8.55], ["Si", -10.72, -7.51, 6.43], ["Si", -10.7, -4.92, 6.42], ["Si", -9.53, -6.87, 8.57], ["Si", -9.51, -1.32, 8.63], ["Si", -8.34, -3.55, 6.43], ["Si", -8.34, -0.55, 6.4], ["Si", -7.17, -2.8, 8.66], ["Si", -7.14, 2.77, 8.55], ["Si", -13.1, 0.72, 10.69], ["Si", -1.18, -4.82, 6.41], ["Si", -11.94, 1.37, 12.8], ["Si", 0.0, -1.33, 8.57], ["Si", -10.71, 4.81, 10.71], ["Si", -10.72, 7.5, 10.73], ["Si", -9.53, 5.46, 12.85], ["Si", 2.37, 2.77, 8.56], ["Si", -8.33, 8.91, 10.72], ["Si", -13.12, -0.8, 15.01], ["Si", -7.14, 9.54, 12.85], ["Si", 0.02, -5.43, 12.93], ["Si", -10.69, 0.68, 15.02], ["Si", -10.66, 3.43, 14.96], ["Si", -9.53, 1.33, 17.13], ["Si", -9.52, 6.88, 17.14], ["Si", -8.34, 4.81, 14.98], ["Si", -8.33, 7.5, 14.99], ["Si", -7.16, 5.42, 17.13], ["Si", -7.22, 10.9, 17.14], ["Si", -5.96, 8.93, 15.0], ["Si", -10.72, -0.73, 19.22], ["Si", -9.53, 5.34, 4.29], ["Si", -14.29, -1.24, 8.59], ["Si", -8.37, 0.68, 19.24], ["Si", -13.16, -0.68, 6.44], ["Si", -11.88, -2.73, 8.62], ["Si", -11.91, 2.78, 8.54], ["Si", -10.71, 0.83, 6.4], ["Si", -10.7, 3.41, 6.42], ["Si", -9.51, 1.33, 8.52], ["Si", -9.53, 6.87, 8.59], ["Ti", -2.37, -8.22, 8.56], ["Ti", -1.19, 2.05, 10.68], ["Ti", -2.39, 0.01, 8.58], ["Ti", -3.58, -6.15, 15.03], ["Ti", 0.0, 4.11, 8.56], ["Ti", -1.19, -2.07, 14.99], ["Ti", -2.37, -4.1, 12.87], ["Ti", 0.02, 0.0, 12.84], ["Ti", -5.95, -10.25, 6.44], ["Ti", 2.37, 4.11, 12.86], ["Ti", -3.58, -6.15, 6.4], ["Ti", -4.77, -8.2, 4.3], ["Ti", -1.2, -2.07, 6.45], ["Ti", -2.39, -4.09, 4.28], ["Ti", 1.18, 2.03, 6.44], ["Ti", 0.0, 0.0, 4.31], ["Ti", -3.56, 6.14, 10.71], ["Ti", -4.76, 4.11, 8.57], ["Ti", -5.95, -2.04, 15.01], ["Ti", -7.14, -4.12, 12.87], ["Ti", -3.56, 2.06, 14.95], ["Ti", -4.76, -0.01, 12.84], ["Ti", -1.2, 6.16, 15.0], ["Ti", -2.38, 4.1, 12.84], ["Ti", -8.33, -6.2, 6.42], ["Ti", -4.76, -4.1, 17.14], ["Ti", -7.14, -4.08, 4.28], ["Ti", -3.57, 2.06, 6.42], ["Ti", -4.76, 0.0, 4.28], ["Ti", -5.95, -6.14, 10.7], ["Ti", -7.15, -8.21, 8.57], ["Ti", -3.57, -2.04, 10.74], ["Ti", -4.76, -4.12, 8.59], ["Ti", -10.72, -2.07, 15.0], ["Ti", -11.91, -4.12, 12.88], ["Ti", -8.35, 2.05, 14.96], ["Ti", -5.96, 6.13, 14.99], ["Ti", -7.14, 4.13, 12.84], ["Ti", -8.34, -2.07, 19.28], ["Ti", -4.76, 8.23, 12.86], ["Ti", -7.12, -0.01, 17.14], ["Ti", -8.33, 2.1, 6.4], ["Ti", -4.77, 4.1, 17.12], ["Ti", -5.96, 6.18, 6.42], ["Ti", -7.15, 4.09, 4.29], ["Ti", -8.34, -2.05, 10.75], ["Ti", -9.53, -4.09, 8.59], ["Ti", -5.96, 2.04, 10.69], ["Ti", -7.14, -0.01, 8.54], ["Ti", 1.2, -2.02, 10.72], ["Ti", 0.0, -4.08, 8.56], ["Ti", -8.32, 10.29, 14.97], ["Ti", -9.53, 8.2, 12.85], ["Ti", -10.7, 2.05, 19.31], ["Ti", -11.93, -0.01, 17.14], ["Ti", -13.1, 2.06, 6.41], ["Ti", -9.53, 4.06, 17.13], ["Ti", -10.72, 6.16, 6.43], ["Ti", -7.15, 8.2, 17.13], ["Ti", -13.1, -2.02, 10.75], ["Ti", -10.71, 2.05, 10.66], ["Ti", -11.91, 0.04, 8.54], ["Ti", -8.33, 6.16, 10.72], ["Ti", -9.52, 4.11, 8.57]]}, "run_times": ["relaxations with the learned potential PET-MAD, and not DFT, 4 runs (210 atoms): 19 to 43 s each on 4 vCPUs (AMD EPYC, Intel Xeon).", "PBEsol relaxation, in VASP, 4 runs (210 atoms): 601 to 1,891 s each on 32 vCPUs (AMD EPYC, Intel Xeon).", "r²SCAN single point with optical matrix elements, in VASP, 6 runs (210 atoms): 2,146 to 3,681 s each on 32 vCPUs (AMD EPYC).", "PBEsol single point with optical matrix elements, in VASP, 6 runs (210 atoms): 1,067 to 2,320 s each on 32 vCPUs (AMD EPYC, Intel Xeon).", "LDA single point with optical matrix elements, in VASP, 6 runs (210 atoms): 875 to 2,452 s each on 32 vCPUs (AMD EPYC, Intel Xeon)."]}